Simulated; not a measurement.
{"formula": "Li2PdO2", "space_group": "Immm", "property": "large polarons", "method": {"name": "r²SCAN, by Fröhlich's model and Feynman's solution of it, from the band masses, the Born charges and the vibrations at Γ", "program": "dft", "known_error": "In our tests on six simple semiconductors and halides, the electrons' coupling lay within 20% of the value that follows from measurements in five (listed by Devreese, arXiv:cond-mat/0004497) and was half of it in CuCl (whose measured phonon we took from memory), and holes, edges of d or f bands and compounds of Pb, Bi or Po weren't tested."}, "notes": ["Masses are in electron masses, at the polar phonons' energy from each band edge, and α is the Fröhlich coupling. The model leaves out short-range forces, which can trap a carrier whatever its α.", "Here k is in the reciprocal vectors of the cell that is given.", "The remaining notes are on the crystal's structure and ground state.", "In our tests on compounds of Rh, Ir, Pd, Pt or Au with oxygen or a halogen, the gap in r²SCAN was typically 30 to 50% narrower than HSE06's, which may itself be too wide."], "values": {"electron_frohlich_coupling": 1.52, "electron_polaron_binding_meV": 111, "electron_polaron_mass_m_e": 1.4, "hole_frohlich_coupling": null, "hole_polaron_binding_meV": null, "hole_polaron_mass_m_e": null, "mean_longitudinal_polar_phonon_meV": 72}, "structure": {"cell": {"a": 2.991, "b": 3.743, "c": 9.203}, "sites": [["Li", "4i", 0, 0, 0.2992], ["Pd", "2a", 0, 0, 0], ["O", "4j", 0.5, 0, 0.1509]], "relaxed_in": "r²SCAN", "starting_structure": "a measured one from the Crystallography Open Database"}, "ground_state": {"method": "r²SCAN", "program": "dft", "energy_above_hull_meV_per_atom": 0, "magnetic_order": "none"}, "notes_on_the_results": {"notes": ["ε∞ is 4.89 and ε₀ is 10.5, and 1/ε∞ − 1/ε₀, as a mean over directions, is 0.106. The longitudinal polar modes that screen most lie between 47 and 83 meV.", "Electrons, at a point near k = (0.29, 0.01, 1): the conductivity mass is 0.95, and α uses ⟨√m⟩² = 1.1. Summed over the polar modes, α is 1.52, and with a mean phonon of 71 meV the length √(ħ/2mω) is 7.0 Å. The polaron is bound by 111 meV, and its mass is 1.4. With the band's anisotropy, the coupling is taken to add to the polaron's mass as α = 1.86 would in a round band. By direction and band, the masses run from about 0.56 to 4.1 or more, so one mass stands for them only roughly.", "Holes, at a point near k = (0, 0.2, 1): the conductivity mass is 2.5, and α uses ⟨√m⟩² = 3.1. Summed over the polar modes, α is 2.54, and with a mean phonon of 71 meV the length √(ħ/2mω) is 4.1 Å. The polaron is bound by 187 meV, and its mass is 5.2. With the band's anisotropy, the coupling is taken to add to the polaron's mass as α = 3.42 would in a round band. By direction and band, the masses run from about 1.3 to 21 or more, so one mass stands for them only roughly. So heavy a carrier, with so short a length, may really be a small polaron, which this model doesn't describe. None of these numbers for the holes counts as a value, since in r²SCAN another valley at the zone-boundary point k = (0.5, 0.5, 0), or a flat stretch of the band, lies within 0.05 eV of their edge, and the model leaves that out."]}, "run_times": {"this_property": ["r²SCAN DFPT Γ-point phonons, permittivity and Born charges with their ground state (5 atoms, 320 k-points, further k-points of its own for the field's response): 16 s on 16 vCPUs (AMD EPYC).", "r²SCAN single point with band energies, 6 runs (5 atoms, 200 k-points): from 4 s (bands at 197 k-points) to 4 s (bands at 20 k-points) on 4 vCPUs (AMD EPYC), summing to 24 s.", "Together these used 5.9 vCPU-minutes."]}}